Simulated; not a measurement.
{"formula": "FrZnH3", "space_group": "P2_1/c", "property": "orbital make-up of the electronic states", "method": {"name": "r²SCAN, with Löwdin's projections of the states", "program": "our DFT code", "known_error": "In our tests on 61 crystals, our DFT code and VASP agreed within 0.05 eV on a centre and 1 point on a share nine times in ten, but another choice of orbitals often changes a share by 10 to 60% of itself, and typically moves a centre by 0.1 eV, or by 0.3 for an early metal's d and 0.7 for a metal's p."}, "notes": ["Our DFT code projects the states on free atoms' orbitals, made orthogonal by Löwdin's method, and our own script averages over energy, so counts and shares are approximate.", "A shell's centre is the mean energy of the middle 80% of its filled states, over all its element's atoms, and its marks are the means around their 10% and 90% points. Its count includes its share of the bonds, so a formally empty shell has one too.", "In our tests against measurement (in arXiv:1505.05245 and arXiv:2007.11150), r²SCAN put the d states of Zn and Cd 1.6 to 3.2 eV too high.", "Energies are from the valence-band top, and states are counted down to −12 eV, or −17 for Zn 3d. A shell may have gaps between its marks, so its centre is a mean and needn't be a level. Weight in a distant band can pull a mark far out, and the centre too.", "The shares of the highest filled and the lowest empty state are means over any states that are degenerate with them. Those within 0.3 eV can differ, since a flatter band nearby can outweigh that state.", "The values leave out spin–orbit coupling.", "The remaining notes are on the crystal's structure and ground state.", "Nearly all the compounds of Fr from which the hull is built are copies of like elements' compounds, so a missing competing phase is likelier than usual.", "The gap in r²SCAN is typically 20 to 30% too narrow, by our tests."], "caution": "Some of these results are doubtful; see the notes after them.", "values": {"filled_shells": {"Zn 3d": {"electrons_per_atom": 10.0, "centre_eV": -5.02, "lower_mark_eV": -5.6, "upper_mark_eV": -4.2}, "H 1s": {"electrons_per_atom": 1.6, "centre_eV": -1.52, "lower_mark_eV": -5.8, "upper_mark_eV": -0.3}}, "shares_within_0.3_eV_of_the_valence_band_top_percent": {"H 1s": 84, "Zn 3d": 9, "the rest": 7}, "shares_within_0.3_eV_of_the_conduction_band_bottom_percent": {"H 1s": 2, "the rest": 98}, "shares_of_the_highest_filled_state_percent": {"H 1s": 89, "Zn 3d": 8, "the rest": 3}, "shares_of_the_lowest_empty_state_percent": {"H 1s": 2, "the rest": 98}}, "structure": {"cell": {"a": 6.864, "b": 5.613, "c": 12.222, "beta": 116.35}, "sites": [["Fr", "4e", 0.2223, 0.2463, 0.1803], ["Zn", "4e", 0.3741, 0.6761, 0.969], ["H", "4e", 0.2819, 0.7349, 0.5612], ["H", "4e", 0.2828, 0.7309, 0.3314], ["H", "4e", 0.3473, 0.1409, 0.4614]], "relaxed_in": "r²SCAN", "starting_structure": "a guess, made by putting other elements into another crystal's structure, with its cell estimated from like compounds, by learned potentials and a fit to DFT's volumes"}, "ground_state": {"method": "r²SCAN", "program": "our DFT code", "energy_above_hull_meV_per_atom": 0, "magnetic_order": "none"}, "notes_on_the_results": {"notes": ["The rest of the states lies in shells that aren't named, such as most elements' outer s, or in no orbital, as between the atoms. At the conduction-band bottom it is so large that the named shells are a poor description. Most metals' empty p shells aren't projected on, so their neighbours' counts and shares take in part of that weight."]}, "run_times": {"this_property": ["Our DFT code, r²SCAN single point with density of states (20 atoms, 60 k-points, 400-point k-mesh for the density of states): 61 s on 16 vCPUs (Intel Xeon)."]}}